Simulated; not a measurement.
{"formula": "Ag2ZrF8", "space_group": "P-3m1", "property": "magnetic ground state among collinear orders", "method": {"name": "r²SCAN", "program": "dft", "known_error": "On insulators without a U in our tests, it told rightly whether a magnet has a net moment or is an antiferromagnet in 124 of 135, missed measured ordered moments by 0.4 μB on average, and gave an order to 9 of 22 that really have none. Its competing phases and elements may have used any of our builds. Put on one zero, their energies agreed within 0.13 meV per atom in nine of ten, but about one magnetic run in fifty ended in another state."}, "notes": ["The moments are spins alone, and a site's is that within a sphere whose radius is about 0.4 of its atom's shortest bond."], "caution": "Some of these results are doubtful; see the notes after them.", "structure": {"cell": {"a": 6.789, "c": 4.148}, "sites": [["Ag", "2d", "1/3", "2/3", 0.2633], ["Zr", "1a", 0, 0, 0], ["F", "2d", "1/3", "2/3", 0.7632], ["F", "6i", 0.1456, 0.8544, 0.2547]], "relaxed_in": "r²SCAN", "starting_structure": "a calculated one from the Alexandria database"}, "values": {"magnetic_order": "antiferromagnetic", "kind_of_order_is_decided_in_this_method": true, "net_moment_μB_per_formula_unit": 0.0, "site_moments_μB": {"Ag": [0.4, -0.4]}, "list_of_orders": [{"order": "the ground state's order (spins opposed in all of the Ag–Ag pairs at 4.15 Å and none at 4.38 Å)", "energy_meV_per_magnetic_atom": -59}, {"order": "spins opposed in all of the Ag–Ag pairs at 4.15 Å and all at 4.38 Å", "energy_meV_per_magnetic_atom": -59}, {"order": "parallel spins (0.2 μB on Ag)", "energy_meV_per_magnetic_atom": -14.6}, {"order": "no moments", "energy_meV_per_magnetic_atom": 0}]}, "ground_state": {"method": "r²SCAN", "program": "dft", "energy_above_hull_meV_per_atom": 124}, "notes_on_the_results": {"notes": ["By their coarse meshes of k-points, the list's energies can be several meV off.", "In a separate calculation of its elastic constants at 0 K, a strain lowered the structure's energy, so it came out mechanically unstable. These values are for it undistorted.", "Spins are opposed in all of the Ag–Ag pairs at 4.15 Å and in none at 4.38 Å. The spins form (001) layers 2.0 to 2.2 Å apart, two up and two down. The pairs that F bridges at over 140° are Ag–F–Ag at 4.15 Å (180°), all opposed.", "This is the lowest state found from nine collinear starts. The list's distances and energies, per Ag, are from rougher runs with fewer k-points, on the structure relaxed from parallel spins. With the full k-points, and relaxed only where that promised a gain, this state lies 43 meV per Ag below parallel spins. Relaxing this order promised next to no gain, so its structure is the one to which the parallel start relaxed. In the list, the states at −14.6 and 0 are metals.", "Without a U, the gap in r²SCAN of a compound with moments on an open d shell can be several times too narrow."]}}